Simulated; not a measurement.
{"formula": "SrIrP", "space_group": "P2_13", "property": "Seebeck coefficient against doping and temperature", "of": {"carriers": "holes"}, "method": {"name": "Boltzmann equation at a constant relaxation time, on r²SCAN's bands with spin–orbit coupling", "program": "The DFT code and BoltzTraP2 26.3.1", "known_error": "In our tests on six undoped semimetals at 300 K, it had the wrong sign in four, and missed the measured coefficients by 9 to 177 μV/K. In later tests with the DFT code on ScAs and WSi₂, whose bands overlap by over 1 eV, it had the right signs, and missed their small coefficients by up to 7 μV/K. Our only test on a doped crystal whose bands overlap by over 0.1 eV in r²SCAN was Cu₃SbSe₄, which is really a semiconductor, and there it missed measured coefficients by up to 340 μV/K."}, "notes": ["Each mass is that of one parabolic band with as many holes and the same conductivity or Seebeck coefficient. Those are of the holes alone, and count the undoped crystal's own among them.", "While one sign of carrier conducts, the coefficient depends on how the relaxation time changes with energy, and not on its length. The second set of values has scattering in proportion to the density of states, which in doped crystals missed measurements by more, nearly always falling short, and sometimes had the wrong sign. Among undoped semimetals it had the measured sign in CoSi, NbP, NbAs, TaAs and ScAs, but on r²SCAN's bands not in Fe₂VAl.", "Doping only moves the Fermi level in the static crystal's bands, which is crude at 10²¹ per cm³. Phonon drag and polarons are left out, and whether the crystal can be so doped or so heated isn't calculated."], "caution": "Some of these results are doubtful; see the notes after them.", "values": {"net_doping_per_cm3": [1e+18, 1e+19, 1e+20, 1e+21], "seebeck_coefficient_microvolt_per_K": {"300 K": [3, 3, 3, 2], "600 K": [6, 6, 6, 7], "900 K": [9, 9, 9, 12]}, "seebeck_coefficient_with_scattering_by_density_of_states_microvolt_per_K": {"300 K": [-9, -9, -10, -15], "600 K": [-17, -17, -17, -18], "900 K": [-21, -21, -22, -22]}, "conductivity_over_relaxation_time_1e18_per_ohm_m_s": {"300 K": [120, 120, 120, 120], "600 K": [120, 120, 120, 120], "900 K": [120, 120, 120, 120]}, "undoped_seebeck_coefficient_microvolt_per_K": {"300 K": 3, "600 K": 6, "900 K": 9}, "undoped_seebeck_coefficient_with_scattering_by_density_of_states_microvolt_per_K": {"300 K": -9, "600 K": -17, "900 K": -21}, "undoped_conductivity_over_relaxation_time_1e18_per_ohm_m_s": {"300 K": 120, "600 K": 120, "900 K": 120}, "undoped_carriers_of_each_sign_per_cm3": {"300 K": 1.3e+21, "600 K": 1.3e+21, "900 K": 1.3e+21}, "fermi_level_below_the_valence_band_top_eV": {"300 K": [0.59, 0.59, 0.6, 0.68], "600 K": [0.58, 0.58, 0.59, 0.67], "900 K": [0.57, 0.57, 0.58, 0.66]}, "conductivity_mass_in_electron_masses": {"300 K": [0.5, 0.5, 0.5, 0.56], "600 K": [0.51, 0.51, 0.52, 0.57], "900 K": [0.54, 0.54, 0.54, 0.6]}, "seebeck_mass_in_electron_masses": {"300 K": [0.88, 0.88, 0.88, 0.9], "600 K": [0.9, 0.9, 0.9, 0.93], "900 K": [0.92, 0.92, 0.92, 0.96]}, "highest_power_factor_over_relaxation_time_1e10_W_per_m_K2_s": {"300 K": 0.1, "600 K": 0.53, "900 K": 1.8}, "doping_at_that_power_factor_per_cm3": {"300 K": 1e+17, "600 K": 1e+21, "900 K": 1e+21}, "seebeck_coefficient_at_that_power_factor_microvolt_per_K": {"300 K": 3, "600 K": 7, "900 K": 12}, "overlap_of_these_bands_eV": 0.86}, "structure": {"cell": {"a": 6.341}, "sites": [["Sr", "4a", 0.1211, 0.1211, 0.1211], ["Ir", "4a", 0.4082, 0.4082, 0.4082], ["P", "4a", 0.84, 0.84, 0.84]], "relaxed_in": "r²SCAN", "starting_structure": "a calculated one from the Materials Project"}, "ground_state": {"method": "r²SCAN", "program": "dft", "energy_above_hull_meV_per_atom": 0, "magnetic_order": "none"}, "notes_on_the_results": {"notes": ["The undoped crystal's own electrons and holes change the coefficient by 10 μV/K or more up to 10²¹ per cm³ at 300 K, up to 10²¹ at 600 K and up to 10²¹ at 900 K, and the second set's often at heavier doping and lower temperature too. Those values hang on the overlap, and on giving electrons and holes the same relaxation time. r²SCAN can close a real gap. HSE06 gives these bands no gap.", "The bands have an overlap of 0.86 eV, against an overlap of 0.73 eV without spin–orbit coupling. A narrow gap or an overlap can change much with the method, and these results with it.", "Within 0.3 eV of their top, the valence bands have maxima at R (one valley) and at a point near k = (0.45, 0.45, 0.45) (one valley, with one spin, 0.23 eV lower). Here k is in the reciprocal axes of the conventional cell. Valleys with a barrier of under 15 meV between them count as one. Where the coupling parts the spins, a valley that is named for a point may lie beside it.", "BoltzTraP2 interpolated the bands from 629 k-points that symmetry leaves distinct, and misses further points in and around the overlap by about 5 meV.", "If the real crystal has a gap, even HSE06 may leave it too narrow or closed, since the structure was relaxed without one, which can move the bonds that set it.", "The undoped values hang on the overlap, and the coefficient above all on the assumption that electrons and holes have the same relaxation time. At 300, 600 and 900 K the two sets disagree even in its sign, so the bands alone don't settle it.", "The highest power factor is sought among the dopings of 10¹⁷ to 10²¹ per cm³ that give the coefficient the carriers' own sign, and leave the Fermi level within 0.5 eV of the overlap. At 300, 600 and 900 K it is still rising at one of those limits. At 300, 600 and 900 K its coefficient is under 100 μV/K in size, so the carriers' own conduction of heat would leave a poor thermoelectric."]}, "run_times": {"this_property": ["r²SCAN+SOC single point with band energies, 4 runs (12 atoms, 250 k-points): from 49 s (bands at 22 k-points) to 2.1 min (bands at 258 k-points) on 16 vCPUs (AMD EPYC), summing to 6.2 min.", "BoltzTraP2, band interpolation and Boltzmann transport (12 atoms, 22 bands, 629 irreducible k-points): 19 s on 4 vCPUs (Intel Xeon).", "BoltzTraP2, band interpolation and search for valleys (12 atoms, 22 bands, 629 irreducible k-points): 13 s on 4 vCPUs (Intel Xeon).", "Together these used 1.7 vCPU-hours."]}}